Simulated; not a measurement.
{"formula": "Co3O2F4", "space_group": "P-1", "property": "magnetic ground state among collinear orders", "method": {"name": "r²SCAN+U (U = 2.3 eV on Co)", "program": "dft", "known_error": "On oxides and halides with a U in our tests, it told rightly whether a magnet has a net moment or is an antiferromagnet in 158 of 184, missed measured ordered moments by 0.3 μB on average, and gave an order to 10 of 11 that really have none. Its competing phases and elements may have used any of our builds. Put on one zero, their energies agreed within 0.13 meV per atom in nine of ten, but about one magnetic run in fifty ended in another state."}, "notes": ["The moments are spins alone, and a site's is that within a sphere whose radius is about 0.4 of its atom's shortest bond.", "A label such as Co1 counts that element's sites, in the structure's order.", "The polarisation is averaged over about 0.1 eV."], "caution": "Some of these results are doubtful; see the notes after them.", "structure": {"cell": {"a": 5.522, "b": 5.534, "c": 7.185, "alpha": 72.49, "beta": 73.39, "gamma": 72.41}, "sites": [["Co", "1a", 0, 0, 0], ["Co", "1b", 0, 0, 0.5], ["Co", "2i", 0.3111, 0.3146, 0.1554], ["Co", "2i", 0.3055, 0.3704, 0.6774], ["O", "2i", 0.0286, 0.6661, 0.6608], ["O", "2i", 0.2387, 0.2264, 0.9674], ["F", "2i", 0.0954, 0.1161, 0.7003], ["F", "2i", 0.3074, 0.6899, 0.994], ["F", "2i", 0.3781, 0.9477, 0.3416], ["F", "2i", 0.4247, 0.4261, 0.3612]], "relaxed_in": "r²SCAN+U (U = 2.3 eV on Co)", "starting_structure": "a calculated one from the Materials Project"}, "values": {"magnetic_order": "ferrimagnetic", "kind_of_order_is_decided_in_this_method": false, "net_moment_μB_per_formula_unit": 1.0, "magnetisation_T": 0.12, "site_moments_μB": {"Co1": -2.55, "Co2": 2.93, "Co3": 2.78, "Co4": -2.65, "O1": 0.17, "O2": 0.23, "F2": 0.06, "F3": 0.07}, "spin_polarisation_at_fermi_level_percent": 100, "whole_band_gap_of_the_insulating_spin_eV": 1.23, "list_of_orders": [{"order": "the ground state's order (spins opposed in none of the Co2–Co3 pairs at 2.98 Å, none of the Co1–Co4 pairs at 3.07 Å, none of the Co4–Co4 pairs at 3.11 Å, all of the Co1–Co3 pairs at 3.36 Å, all of the Co3–Co4 pairs at 3.37 Å, all of the Co2–Co4 pairs at 3.41 Å and all at 3.68 Å)", "energy_meV_per_magnetic_atom": -167}, {"order": "spins opposed in none of the Co2–Co3 pairs at 2.98 Å, none of the Co1–Co4 pairs at 3.07 Å, all of the Co4–Co4 pairs at 3.11 Å, all of the Co1–Co3 pairs at 3.36 Å, all of the Co3–Co4 pairs at 3.37 Å, all of the Co2–Co4 pairs at 3.41 Å and all at 3.68 Å", "energy_meV_per_magnetic_atom": -158}, {"order": "spins opposed in all of the Co2–Co3 pairs at 2.98 Å, none of the Co1–Co4 pairs at 3.07 Å, none of the Co4–Co4 pairs at 3.11 Å, all of the Co1–Co3 pairs at 3.36 Å, all of the Co3–Co4 pairs at 3.37 Å, none of the Co2–Co4 pairs at 3.41 Å and none at 3.68 Å", "energy_meV_per_magnetic_atom": -130}, {"order": "parallel spins", "energy_meV_per_magnetic_atom": 0}]}, "ground_state": {"method": "r²SCAN+U", "program": "dft", "energy_above_hull_meV_per_atom": 95}, "notes_on_the_results": {"notes": ["By their coarse meshes of k-points, the list's energies can be several meV off.", "Another structure of this formula, one from the Materials Project in space group Pmn2_1, lies 17 meV per atom below the crystal.", "Spins are parallel out to 3.27 Å, and opposed in all of the Co1–Co3 pairs at 3.36 Å and in all of the Co3–Co4 pairs at 3.37 Å.", "This is the lowest state found from 56 collinear starts. The list's distances and energies, per Co, are from rougher runs with fewer k-points, on one structure close to the final one. With the two compared states relaxed and with the full k-points, this state lies 140 meV per Co below parallel spins. The list leaves out further states, from −125 up.", "The electrons with a U may settle in several states, and this is the lowest that a search found in this cell.", "It is a half-metal, with its gap in the minority spin.", "The crystal comes out as a metal with its U, which suits insulators: a U favours moments, and an order of charges or orbitals that would open a gap can be missed."]}}